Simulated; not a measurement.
{"formula": "BaSrMgAsP", "space_group": "Cmc2_1", "property": "dielectric response", "method": {"name": "r²SCAN perturbation theory for the field, and r²SCAN+rVV10 finite displacements for the vibrations, at 0 K", "program": "dft", "known_error": "In our tests against measurements, in r²SCAN, electronic permittivities of main-group and closed-shell compounds were typically 4% too high (65 crystals), and static ones under 20 were 4% off (85, mostly measured at room temperature)."}, "notes": ["In our tests on crystals that have gaps under 1.5 eV and no Pb or Bi, the electronic permittivity was up to 40% off.", "The indices and the reflectance, at normal incidence, hold well below the gap and above the vibrations, and the polarisability is by Clausius and Mossotti's relation. A single permittivity is a mean over directions, and the single index and the reflectance follow from the mean electronic permittivity. The principal indices are listed lowest first, and the birefringence is their spread.", "Tensors have x along a and y in the plane of a and b, and a Born tensor is that of the atom at its site's listed position, with a row for each direction of the field.", "The listed frequencies are harmonic, at Γ and transverse, with each degenerate set given once. Stability away from Γ wasn't calculated.", "The static permittivity is for a cell that keeps its shape, so it leaves out any part from a piezoelectric strain.", "The remaining notes are on the crystal's structure and ground state.", "The gap in r²SCAN+rVV10 is typically 20 to 30% too narrow, by our tests."], "caution": "Some of these results are doubtful; see the notes after them.", "values": {"static_permittivity": 14.6, "electronic_permittivity": 7.48, "ionic_permittivity": 7.14, "refractive_index": 2.73, "principal_refractive_indices": [2.715, 2.731, 2.757], "birefringence": 0.042, "reflectance_below_the_gap": 0.216, "electronic_polarisability_Å3_per_formula_unit": 23.9, "static_permittivity_tensor": [[13.9, 0, 0], [0, 15.3, 0], [0, 0, 14.6]], "electronic_permittivity_tensor": [[7.46, 0, 0], [0, 7.37, 0], [0, 0, 7.6]], "born_charges_e": [{"site": "Ba", "mean": 2.52, "tensor": [[2.35, 0, 0], [0, 3.12, 0.52], [0, 0.48, 2.08]]}, {"site": "Sr", "mean": 2.06, "tensor": [[2.23, 0, 0], [0, 1.55, 0.11], [0, 0.11, 2.4]]}, {"site": "Mg", "mean": 1.72, "tensor": [[1.92, 0, 0], [0, 1.55, 0.07], [0, -0.08, 1.69]]}, {"site": "As", "mean": -3.09, "tensor": [[-3.17, 0, 0], [0, -2.92, -0.42], [0, -0.11, -3.17]]}, {"site": "P", "mean": -3.22, "tensor": [[-3.34, 0, 0], [0, -3.31, 0.07], [0, 0.07, -3.01]]}], "infrared_active_frequencies_cm-1": [68, 74, 84, 89, 92, 116, 127, 136, 138, 145, 149, 156, 167, 173, 190, 193, 219, 232, 244, 272, 290, 305], "permittivity_that_each_adds": [0.23, 0.32, 0.0, 0.02, 0.1, 1.07, 0.49, 0.37, 0.21, 0.71, 0.78, 0.01, 0.51, 0.16, 0.03, 0.22, 0.16, 0.68, 0.15, 0.38, 0.02, 0.53], "other_optical_frequencies_cm-1": [67, 112, 130, 157, 305], "highest_polar_longitudinal_frequency_cm-1": 342}, "structure": {"cell": {"a": 4.463, "b": 17.176, "c": 7.645}, "sites": [["Ba", "4a", 0, 0.2064, 0], ["Sr", "4a", 0, 0.0351, 0.3307], ["Mg", "4a", 0, 0.4073, 0.1768], ["As", "4a", 0, 0.442, 0.5344], ["P", "4a", 0, 0.1624, 0.5974]], "relaxed_in": "r²SCAN+rVV10", "starting_structure": "a calculated one from the Open Quantum Materials Database"}, "ground_state": {"method": "r²SCAN+rVV10", "program": "dft", "energy_above_hull_meV_per_atom": 0, "magnetic_order": "none"}, "notes_on_the_results": {"notes": ["The least direct gap is only 1.45 eV in r²SCAN+rVV10, whose gaps are usually too narrow, so the electronic permittivity and the figures that grow with it may be too large. In our tests r²SCAN's ε∞ was 7% above measurement in GaAs, but 29% in Cu₂O, whose band edge has d states.", "Of the 7.14 that the ions add to the mean permittivity, 1.07 comes from the vibration at 116 cm⁻¹ (kinetic energy 54% Ba, 30% As and 14% Sr), 0.78 from that at 149 cm⁻¹ (66% As and 28% Sr) and 0.71 from that at 145 cm⁻¹ (54% As and 38% Sr). The lowest vibration that adds 0.1 or more is at 68 cm⁻¹ (69% Ba and 21% As), and adds 0.23. The polar vibrations' mean frequency, weighted by what each adds and taken over inverse squares, is 135 cm⁻¹.", "The lowest optical vibration's kinetic energy is 96% Ba, and the highest one's 61% Mg and 38% P."]}, "run_times": {"this_property": ["r²SCAN+rVV10 finite-difference Γ-point phonons with their ground state (10 atoms, 80 k-points): 96 s on 16 vCPUs (AMD EPYC).", "r²SCAN DFPT permittivity and Born charges with their ground state (10 atoms, 80 k-points, further k-points of its own for the field's response): 48 s on 16 vCPUs (AMD EPYC).", "Together these used 38 vCPU-minutes."]}}